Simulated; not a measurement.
{"formula": "PtZnGe", "space_group": "F-43m", "property": "orbital make-up of the electronic states", "method": {"name": "r²SCAN, with Löwdin's projections of the states", "program": "our DFT code", "known_error": "In our tests on 61 crystals, our DFT code and VASP agreed within 0.05 eV on a centre and 1 point on a share nine times in ten, but another choice of orbitals often changes a share by 10 to 60% of itself, and typically moves a centre by 0.1 eV, or by 0.3 for an early metal's d and 0.7 for a metal's p."}, "notes": ["Our DFT code projects the states on free atoms' orbitals, made orthogonal by Löwdin's method, and our own script averages over energy, so counts and shares are approximate.", "A shell's centre is the mean energy of the middle 80% of its filled states, over all its element's atoms, and its marks are the means around their 10% and 90% points. Its count includes its share of the bonds, so a formally empty shell has one too.", "In our tests against measurement (in arXiv:1505.05245 and arXiv:2007.11150), r²SCAN put the d states of Zn and Cd 1.6 to 3.2 eV too high.", "Energies are from the Fermi level, and states are counted down to −12 eV, or −17 for Zn 3d, Ge 4s and Ge 4p. A shell may have gaps between its marks, so its centre is a mean and needn't be a level. Weight in a distant band can pull a mark far out, and the centre too.", "Densities of states are of both spins, and are converged to about 5%, except beside narrow peaks and in dips. Those at the Fermi level are averaged over about 0.1 eV, so beside a steep edge they take in its tail.", "The rest of the states lies in shells that aren't named, such as most elements' outer s, or in no orbital, as between the atoms. Most metals' empty p shells aren't projected on, so their neighbours' counts and shares take in part of that weight.", "These states are calculated without spin–orbit coupling, which would split Pt 5d."], "values": {"filled_shells": {"Pt 5d": {"electrons_per_atom": 9.1, "centre_eV": -3.93, "lower_mark_eV": -6.2, "upper_mark_eV": -2.1}, "Zn 3d": {"electrons_per_atom": 10.0, "centre_eV": -7.41, "lower_mark_eV": -7.6, "upper_mark_eV": -6.5}, "Ge 4s": {"electrons_per_atom": 1.6, "centre_eV": -8.88, "lower_mark_eV": -10.8, "upper_mark_eV": -2.4}, "Ge 4p": {"electrons_per_atom": 3.0, "centre_eV": -3.8, "lower_mark_eV": -7.0, "upper_mark_eV": -0.5}}, "states_at_the_fermi_level_per_eV_per_atom": 0.39, "mean_states_per_eV_per_atom_in_ranges_from_the_fermi_level": {"−1.5 to 0 eV": 0.4, "−0.3 to 0 eV": 0.4, "0 to 0.3 eV": 0.4, "0 to 1.5 eV": 0.32}, "shares_at_the_fermi_level_percent": {"Ge 4p": 46, "Pt 5d": 25, "Ge 4s": 8, "Zn 3d": 1, "the rest": 20}, "states_at_the_fermi_level_per_eV_per_atom_of_its_element": {"Pt 5d": 0.29, "Zn 3d": 0.016, "Ge 4s": 0.088, "Ge 4p": 0.54}}, "structure": {"cell": {"a": 5.917}, "sites": [["Pt", "4a", 0, 0, 0], ["Zn", "4c", 0.25, 0.25, 0.25], ["Ge", "4d", 0.75, 0.75, 0.75]], "relaxed_in": "r²SCAN", "starting_structure": "a calculated one from the Alexandria database"}, "ground_state": {"method": "r²SCAN", "program": "our DFT code", "energy_above_hull_meV_per_atom": 31, "magnetic_order": "none"}, "notes_on_the_results": {"notes": ["Within 1.5 eV of the Fermi level the density of states, per eV and atom and averaged over about 0.1 eV, is highest (0.44) at +0.35 eV. Within 1.5 eV of the Fermi level it is lowest (0.19) at the upper end of that range."]}, "run_times": {"this_property": ["Our DFT code, r²SCAN single point with density of states (3 atoms, 10×10×10 k-mesh, 19×19×19 k-mesh for the density of states): 13 s on 4 vCPUs (AMD EPYC)."]}}